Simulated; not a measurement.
{"formula": "Ca2AgIn8", "space_group": "P4/mmm", "property": "optical response and colour of a metal", "method": {"name": "r²SCAN", "program": "dft", "known_error": "In our tests on 21 metals, its reflectance near 633 nm missed the measured one by 4 percentage points in the median, but by 19 to 28 in copper, TiN and AuAl₂, and in an earlier test by 38 in VN."}, "notes": ["The spectrum is that of independent particles, without local fields or spin–orbit coupling. The free electrons' damping isn't calculated, but taken as 0.1 eV. The transitions between bands are smeared by 0.1 eV, and their lifetimes, which would smooth peaks and dips, are left out.", "A reflectance is a flat surface's at normal incidence, and the colour is that of its mirror reflection in daylight. They and ε are means over polarisations. The film is free-standing and has that mean ε, and the sunlight is AM1.5G. The sphere is far smaller than the wavelength, and a value for a range is a mean over photon energy.", "The lowest plasmon is taken as the first energy at which ε₁ rises through zero with an ε₂ under 2, or under 5 if that zero is sharp. The strongest peak of energy loss can lie far higher. Over 8 eV ε₁ often grazes zero, so the plasmon can be many eV wide, and another zero could have counted. Its energy hasn't been tested against measurement."], "structure": {"cell": {"a": 4.778, "c": 12.192}, "sites": [["Ca", "2g", 0, 0, 0.3136], ["Ag", "1a", 0, 0, 0], ["In", "2e", 0, 0.5, 0.5], ["In", "2h", 0.5, 0.5, 0.3073], ["In", "4i", 0, 0.5, 0.1304]], "relaxed_in": "r²SCAN", "starting_structure": "a calculated one from the Alexandria database"}, "values": {"unscreened_plasma_energy_of_free_electrons_eV": 6.0, "least_unscreened_plasma_energy_over_polarisations_eV": 5.35, "polarisation_of_plasmon_and_onset": "across c", "lowest_plasmon_eV": 11.39, "interband_onset_eV": null, "reflectance_percent": {"450 nm": 76, "550 nm": 78, "633 nm": 79, "650 nm": 80}, "permittivity_at_633_nm": {"ε1": -23, "ε2": 18}, "interband_ε2": {"0.5 eV": 101, "0.75 eV": 76, "1 eV": 51, "1.25 eV": 48, "1.5 eV": 37, "2 eV": 17, "3 eV": 6.8, "5 eV": 3.9}, "plasmonic_quality_−ε1/ε2_at_633_nm": 1.3, "colour_CIELAB": {"L*": 91, "a*": 0, "b*": 1, "C*": 1}, "sunlight_absorbed_by_an_opaque_piece_percent": 20, "daylight_through_a_10_nm_film_percent": 20, "width_of_hyperbolic_range_eV": 0.0, "absorption_of_a_small_sphere_in_water_um2_per_um3": {"400 to 700 nm": 11, "700 to 1350 nm": 2.2}, "mean_interband_ε2_from_800_to_2500_nm": 61}, "ground_state": {"method": "r²SCAN", "program": "dft", "energy_above_hull_meV_per_atom": 24, "magnetic_order": "none"}, "notes_on_the_results": {"notes": ["The free electrons' plasma energy is 6.00 eV (6.3 across c and 5.4 along c). The plasmon is given for light polarised across c, where the crystal conducts best. With the transitions between bands, the lowest plasmon lies at 11.39 eV, where that polarisation's ε₁ rises through zero and ε₂, with the free electrons' part, is 0.28.", "For light polarised across c, the ε₂ of the transitions between bands is already over 1 at 0.3 eV, the lowest energy that is looked at, so no onset is given. A clear window, in which it stays under 1 just above the plasmon, is looked for only where the plasmon lies under 5 eV.", "The absorption of a small sphere of it in water has no strong, clear peak between 0.5 and 5 eV, but rises to 126 μm² per μm³ by 5 eV. The sphere's plasmon needs ε₁ near −3.5 and a small ε₂."]}, "run_times": {"this_property": ["r²SCAN single point with independent-particle optics (11 atoms, 256 k-points, 128-point k-mesh for the optics, 161 bands, k·p interpolation between the k-points): 2.0 min on 4 vCPUs (AMD EPYC)."]}}